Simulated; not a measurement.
{"formula": "CsLiMnTe2", "space_group": "I-4m2", "property": "Bader charges", "method": {"name": "r²SCAN+rVV10, with Bader's analysis of the density", "program": "our DFT code", "known_error": "In our tests on over 100 crystals, our DFT code's and VASP's mean charges of an element differed by 0.01 e in the median, and by about 0.3 e at most, in perchlorates, where our DFT code's match a calculation with all the electrons."}, "notes": ["A Bader charge is not an oxidation state: in a salt it's usually smaller, and in an alloy it also counts how the atoms share the space.", "Our own script averages the atoms' charges, and gives any maximum of the density on a bond between two like atoms of a non-metal or metalloid to those atoms.", "The values leave out spin–orbit coupling.", "The remaining notes are on the crystal's structure and ground state.", "Without a U, the gap in r²SCAN+rVV10 of a compound with moments on an open d shell can be several times too narrow.", "r²SCAN+rVV10 can choose the wrong magnetic order, or give one to a crystal that really has none."], "structure": {"cell": {"a": 4.539, "c": 15.416}, "sites": [["Cs", "2a", 0, 0, 0], ["Li", "2c", 0, 0.5, 0.25], ["Mn", "2d", 0, 0.5, 0.75], ["Te", "4e", 0, 0, 0.3514]], "relaxed_in": "r²SCAN+rVV10", "starting_structure": "a calculated one, made by putting other elements into a structure from the Materials Project or the Crystallography Open Database and relaxing it with the learned potential PET-OMat"}, "values": {"mean_charges_e": {"Cs": 0.78, "Li": 0.87, "Mn": 0.9, "Te": -1.27}, "mean_basin_volumes_Å3": {"Cs": 38.9, "Li": 3.8, "Mn": 17.0, "Te": 49.6}}, "ground_state": {"method": "r²SCAN+rVV10", "program": "our DFT code", "energy_above_hull_meV_per_atom": 0, "magnetic_order": "antiferromagnetic"}, "run_times": {"this_property": ["Our DFT code, r²SCAN+rVV10 single point with Bader charges (10 atoms, 120 k-points, spin-polarised): 20 s on 16 vCPUs (Intel Xeon)."]}}